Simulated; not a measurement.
{"formula": "ScCoPdIn", "space_group": "F-43m", "property": "optical response and colour of a metal", "method": {"name": "r²SCAN", "program": "dft", "known_error": "In our tests on 21 metals, its reflectance near 633 nm missed the measured one by 4 percentage points in the median, but by 19 to 28 in copper, TiN and AuAl₂, and in an earlier test by 38 in VN."}, "notes": ["The spectrum is that of independent particles, without local fields or spin–orbit coupling. The free electrons' damping isn't calculated, but taken as 0.1 eV. The transitions between bands are smeared by 0.1 eV, and their lifetimes, which would smooth peaks and dips, are left out.", "A reflectance is a flat surface's at normal incidence, and the colour is that of its mirror reflection in daylight. They and ε are means over polarisations. The film is free-standing and has that mean ε, and the sunlight is AM1.5G. The sphere is far smaller than the wavelength, and a value for a range is a mean over photon energy. The dip is the lowest clear local minimum from 390 to 750 nm, and its place is only rough.", "These are the figures of the magnetic order that is given, and can change much with that order. The plasma energy and colour can be far off if the moments are false. Its magnetic order, with its orbitals, has less symmetry than the structure, and so adds to any difference between polarisations. Domains, or warmth, would average that part out.", "The lowest plasmon is taken as the first energy at which ε₁ rises through zero with an ε₂ under 2, or under 5 if that zero is sharp. The strongest peak of energy loss can lie far higher. Over 8 eV ε₁ often grazes zero, so the plasmon can be many eV wide, and another zero could have counted. Its energy hasn't been tested against measurement.", "The remaining notes are on the crystal's structure and ground state.", "r²SCAN puts the magnetic metals Cr, Fe and Co too low in energy beside many of their compounds, so one that has been made can seem unstable, most of all where that element is among its competing phases.", "r²SCAN can give a metal moments that are too large, or that the real one lacks, and can choose the wrong order."], "structure": {"cell": {"a": 6.421}, "sites": [["Sc", "4a", 0, 0, 0], ["Co", "4c", 0.25, 0.25, 0.25], ["Pd", "4d", 0.75, 0.75, 0.75], ["In", "4b", 0.5, 0.5, 0.5]], "relaxed_in": "r²SCAN", "starting_structure": "a calculated one from the Open Quantum Materials Database"}, "values": {"unscreened_plasma_energy_of_free_electrons_eV": 4.03, "polarisation_of_plasmon_and_onset": "in the direction in which the crystal conducts best", "lowest_plasmon_eV": 13.0, "interband_onset_eV": null, "reflectance_percent": {"450 nm": 41, "550 nm": 54, "633 nm": 48, "650 nm": 49}, "permittivity_at_633_nm": {"ε1": 0.51, "ε2": 14}, "dip_in_reflectance": {"wavelength_nm": 620, "reflectance_percent": 47}, "interband_ε2": {"0.5 eV": 17, "0.75 eV": 17, "1 eV": 45, "1.25 eV": 41, "1.5 eV": 19, "2 eV": 14, "3 eV": 9.3, "5 eV": 8.2}, "colour_CIELAB": {"L*": 76, "a*": -4, "b*": 10, "C*": 11}, "sunlight_absorbed_by_an_opaque_piece_percent": 45, "daylight_through_a_10_nm_film_percent": 31, "width_of_hyperbolic_range_eV": null, "absorption_of_a_small_sphere_in_water_um2_per_um3": {"400 to 700 nm": 20, "700 to 1350 nm": 5.7}, "mean_interband_ε2_from_800_to_2500_nm": 30}, "ground_state": {"method": "r²SCAN", "program": "dft", "energy_above_hull_meV_per_atom": 42, "magnetic_order": "antiferromagnetic"}, "notes_on_the_results": {"notes": ["The free electrons' plasma energy is 4.03 eV (4.2 along a, 4.2 along b and 3.6 along c). The plasmon is given for light polarised in the direction in which the crystal conducts best. That polarisation's ε₁ first rises through zero at 0.71 eV, but with an ε₂ of 20 that is too damped to count as a plasmon. The lowest zero that is sharp, or has little loss, is the plasmon at 13.00 eV.", "Up to 8 eV, the mean ε₂ of the transitions between bands has local peaks of 44 at 1.1 eV, 14 at 4.0 eV and 9.6 at 5.8 eV. For light polarised in the direction in which the crystal conducts best, the ε₂ of the transitions between bands is already over 1 at 0.3 eV, the lowest energy that is looked at, so no onset is given. A clear window, in which it stays under 1 just above the plasmon, is looked for only where the plasmon lies under 5 eV.", "At 633 nm, by axis, ε is −1.0 + 13i along a, −1.0 + 13i along b and 3.6 + 15i along c. Depending on the polarisation, the reflectance runs from 46 to 48%, a contrast of 3 points by the unrounded values.", "Between 0.5 and 5 eV, a small sphere of it in water absorbs with its most prominent peak at 3.16 eV, where its cross-section for each volume is 27 μm² per μm³ and ε is 1.0 + 8.7i for the polarisation that absorbs most. By 5 eV that cross-section has risen further, to 65. The sphere's plasmon needs ε₁ near −3.5 and a small ε₂.", "From 4.11 eV to 4.56 eV, ε₁ is negative for one polarisation and positive for another, and that is the widest of several such stretches. But to count as hyperbolic it has to be larger in size than ε₂ in both, and no such range is 0.05 eV wide. Within that stretch it comes nearest at 4.47 eV, where ε is −0.50 + 11i along a and 0.54 + 11i along c.", "The order of its spins splits polarisations that the structure makes alike, so its contrast between polarisations and any hyperbolic range may owe something to that order, and aren't given as values."]}, "run_times": {"this_property": ["r²SCAN single point with independent-particle optics (8 atoms, 640 k-points, 320-point k-mesh for the optics, 131 bands, k·p interpolation between the k-points, spin-polarised): 3.0 min on 4 vCPUs (AMD EPYC)."]}}